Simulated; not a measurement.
{"material": "amorphous As₁₈Ge₁₄Ga₆Se₆₂", "family": "infrared chalcogenide glasses", "design": {"base": "Se", "second": "Ga", "second_percent": 6, "third": "As", "third_percent": 18, "fourth": "Ge", "fourth_percent": 14}, "nominal_atomic_percent": {"As": 18.0, "Ga": 6.0, "Ge": 14.0, "Se": 62.0}, "method": "One cell of this glass, which learned potentials quenched from the melt and DFT then relaxed. One cell's values scatter about the glass's. The melts were cooled under a load, which was chosen to bring six trial glasses near their measured densities. So fast a quench leaves more disorder than a real glass has, and the composition may really crystallise or unmix. VASP then calculated the cells in r²SCAN+rVV10 at one k-point, without spin. A learned potential proposes how the ions follow a strain or a field, and directions in which it slides are pinned. That can leave one cell's modulus a fifth too high. The moduli are Voigt's averages, an upper bound. Neighbours are counted within 0.4 Å of the sum of their covalent radii but not across four-membered rings, and their means are over the atoms. The mean bond length averages each kind of bond's median. The formation energy is from the elements' crystals and molecules, with no correction. The electrons' responses are plain r²SCAN's. The spectrum is of independent electrons on a finer mesh, with the empty bands raised by HSE06's shift. Tauc's line is fitted where α is 100,000 to 400,000 per cm. The index is at 1550 nm, from that spectrum alone. The index leaves out the defects' absorption, below the Tauc gap or under 0.25 eV in r²SCAN. A nearly gapless cell's index can be a fifth from the others'.", "check_against_measurements": {"summary": "Against measurements on chalcogenide films and glasses, this method's mean error, and its root-mean-square error in a change, were: density 3% low and 4% (32 cases, and 1 with no value); Young's modulus 14% low and 20% (32 cases); index 7% high and 11% (18 cases); dielectric constant κ 4% high and 24% (8 cases, and 2 with no value); Tauc gap 22% low and 29% (27 cases). Over amorphous materials of all sorts, they were 1% high and 2% for 50 bond lengths, and 1% high and 13% for 53 coordination numbers. Between like materials the Tauc gap did no better than predicting no change. There were too few cases to judge dielectric constant κ. No formation energy or thermal conductivity was compared.", "properties": {"density": {"bar": "met", "least_change_taken_as_resolved": "10%"}, "Young's modulus": {"bar": "missed, with an error in a change of 20%, against a bar of 13% and 44% for predicting no change", "least_change_taken_as_resolved": "22%"}, "refractive index": {"bar": "missed, with an error in a change of 11%, against a bar of 3.5% and 22% for predicting no change", "least_change_taken_as_resolved": "13%"}, "mean bond length": {"bar": "missed, with an error in a change of 2.7% among films, against a bar of 2% and 22% for predicting no change", "least_change_taken_as_resolved": "4%"}, "mean coordination number": {"bar": "missed, with an error in a change of 13% (15% among films), against a bar of 10% and 69% for predicting no change", "least_change_taken_as_resolved": "17%"}}, "failed": {"Tauc gap, between like materials": "an error in a change of 29%, against a bar of 9% and 24% for predicting no change"}}, "atoms_in_the_cell": {"As": 18, "Ga": 6, "Ge": 14, "Se": 62}, "density_g_per_cm3": 4.321, "youngs_modulus_gpa": 15.447, "mean_coordination": 2.64, "mean_bond_length_angstrom": 2.406, "formation_energy_ev_per_atom": -0.195, "static_dielectric_constant": 10.673, "refractive_index": 2.638, "tauc_gap_ev": 1.601, "bulk_modulus_gpa": 12.919, "shear_modulus_gpa": 5.938, "electronic_dielectric_constant": 6.851, "hse06_gap_between_levels_at_gamma_ev": 1.403, "failures": [], "structure_from_the_learned_potential": {"cubic_cell_side_angstrom": 14.231, "positions_angstrom": {"As": [[13.334, 11.758, 13.505], [2.144, 11.986, 12.068], [1.71, 2.927, 9.378], [4.019, 5.21, 2.833], [10.983, 14.142, 12.451], [6.038, 4.783, 14.046], [6.297, 2.905, 6.674], [0.841, 3.158, 2.511], [4.601, 0.872, 11.676], [0.863, 0.918, 11.033], [1.32, 8.374, 5.232], [0.18, 7.711, 0.652], [13.961, 0.08, 14.126], [0.18, 13.618, 2.276], [11.956, 8.67, 6.58], [12.061, 11.904, 5.654], [4.884, 4.307, 10.345], [10.289, 13.751, 8.605]], "Ga": [[4.645, 13.505, 2.711], [10.524, 5.631, 5.541], [13.021, 1.589, 8.299], [4.534, 10.556, 5.045], [12.022, 5.128, 8.227], [8.604, 9.904, 4.724]], "Ge": [[12.217, 5.124, 1.211], [2.117, 6.222, 9.874], [9.538, 6.543, 0.91], [9.133, 6.176, 9.037], [7.021, 13.37, 5.121], [8.22, 14.189, 10.981], [3.263, 8.726, 7.716], [5.149, 12.003, 13.837], [7.543, 11.066, 2.113], [13.304, 0.671, 5.004], [7.849, 7.167, 11.979], [4.596, 2.871, 3.38], [0.548, 8.733, 11.894], [7.724, 4.589, 3.518]], "Se": [[0.02, 12.899, 5.894], [8.691, 5.13, 11.119], [3.224, 7.004, 6.061], [12.787, 3.65, 2.929], [14.066, 5.485, 14.011], [7.494, 6.562, 2.153], [1.677, 1.183, 13.294], [12.855, 3.51, 9.742], [3.741, 11.69, 1.468], [9.73, 10.497, 2.693], [2.148, 8.268, 13.576], [4.256, 2.253, 5.667], [5.616, 0.083, 13.771], [10.231, 4.443, 0.072], [4.283, 10.887, 11.947], [0.907, 10.611, 10.527], [7.913, 1.193, 5.901], [5.664, 6.801, 12.821], [5.038, 10.187, 7.339], [6.361, 9.579, 3.652], [4.09, 2.334, 9.184], [14.195, 6.916, 10.512], [1.067, 9.528, 7.351], [12.694, 9.859, 4.535], [11.078, 12.292, 14.014], [0.962, 2.129, 4.698], [12.192, 1.596, 13.802], [12.876, 8.906, 13.344], [2.564, 9.908, 3.873], [7.165, 7.384, 8.514], [1.135, 1.283, 7.762], [3.749, 4.737, 0.469], [6.79, 2.703, 2.436], [1.711, 5.283, 3.374], [11.211, 7.252, 9.235], [8.29, 11.757, 6.272], [3.51, 1.242, 2.09], [7.662, 8.842, 10.292], [12.526, 13.741, 9.417], [11.635, 1.649, 6.331], [6.016, 13.836, 10.214], [1.973, 5.003, 7.882], [2.844, 4.727, 11.586], [12.841, 5.583, 6.032], [6.041, 3.03, 12.055], [7.149, 10.734, 14.066], [14.175, 11.344, 1.484], [11.703, 10.764, 7.772], [7.209, 13.43, 2.634], [6.556, 5.078, 5.507], [9.353, 8.206, 13.482], [4.6, 13.028, 5.133], [9.629, 8.007, 5.941], [9.63, 4.416, 7.542], [9.933, 4.036, 3.891], [3.751, 7.914, 9.876], [2.453, 13.531, 10.231], [8.749, 0.419, 13.246], [11.445, 7.191, 2.168], [9.386, 1.543, 9.682], [9.338, 12.222, 10.285], [12.217, 14.202, 3.008]]}}, "structure_relaxed_by_dft": {"cubic_cell_side_angstrom": 14.344, "positions_angstrom": {"As": [[13.436, 12.137, 13.5], [2.226, 11.909, 12.248], [1.743, 3.051, 9.375], [4.097, 5.091, 2.82], [10.917, 0.089, 12.563], [6.067, 4.728, 14.126], [6.411, 2.818, 6.664], [0.844, 3.075, 2.541], [4.525, 0.633, 11.445], [0.846, 0.899, 11.206], [1.588, 8.449, 5.195], [0.108, 7.786, 0.629], [13.901, 0.151, 0.11], [0.045, 13.561, 2.417], [11.925, 8.73, 6.734], [12.157, 11.913, 5.816], [4.961, 4.32, 10.483], [10.359, 13.989, 8.496]], "Ga": [[4.673, 13.504, 2.652], [10.605, 5.734, 5.561], [13.16, 1.672, 8.434], [4.58, 10.706, 5.16], [12.151, 5.287, 8.313], [8.625, 9.965, 4.705]], "Ge": [[12.348, 5.115, 1.236], [2.252, 6.262, 9.849], [9.622, 6.542, 0.96], [9.356, 6.659, 9.15], [7.122, 13.464, 5.014], [8.19, 14.25, 10.854], [3.503, 8.743, 7.716], [5.151, 11.92, 13.921], [7.558, 11.07, 2.102], [13.383, 0.649, 5.193], [7.791, 7.302, 12.167], [4.731, 2.775, 3.384], [0.623, 8.794, 11.998], [7.853, 4.555, 3.55]], "Se": [[14.281, 12.995, 6.167], [8.527, 5.405, 10.986], [3.744, 7.406, 5.761], [12.914, 3.636, 2.987], [14.205, 5.51, 14.162], [7.614, 6.557, 2.244], [1.383, 1.368, 13.428], [13.0, 3.65, 9.811], [3.824, 11.587, 1.507], [9.752, 10.499, 2.657], [2.145, 8.388, 13.762], [4.335, 2.249, 5.696], [5.271, 14.238, 13.692], [10.349, 4.46, 0.087], [4.288, 10.722, 12.064], [1.06, 10.63, 10.581], [8.044, 1.144, 5.822], [5.664, 6.864, 13.085], [5.014, 10.518, 7.504], [6.346, 9.643, 3.7], [4.156, 2.39, 9.16], [0.131, 6.94, 10.641], [1.18, 9.198, 7.471], [12.828, 9.861, 4.712], [11.074, 12.309, 13.686], [0.951, 2.031, 4.756], [11.922, 1.424, 0.072], [13.032, 9.003, 13.379], [2.431, 10.441, 4.16], [7.75, 8.333, 8.604], [1.163, 1.272, 7.878], [3.743, 4.627, 0.477], [6.937, 2.657, 2.443], [1.814, 5.114, 3.472], [11.548, 7.42, 9.467], [8.396, 11.877, 6.198], [3.605, 1.19, 2.058], [7.69, 9.239, 10.786], [12.487, 14.003, 9.579], [11.78, 1.823, 6.456], [6.029, 13.629, 10.134], [1.971, 5.068, 7.861], [2.908, 4.795, 11.629], [12.926, 5.801, 6.091], [6.076, 3.108, 12.26], [7.217, 10.757, 14.155], [13.973, 11.407, 1.415], [11.807, 10.8, 7.957], [7.243, 13.461, 2.531], [6.664, 5.022, 5.52], [9.448, 8.182, 13.635], [4.715, 13.188, 5.113], [9.518, 8.02, 5.917], [9.69, 4.78, 7.686], [10.069, 4.027, 3.991], [4.02, 7.826, 9.823], [2.561, 13.632, 10.509], [8.573, 0.31, 13.183], [11.567, 7.19, 2.186], [9.226, 1.589, 9.568], [9.375, 12.371, 10.061], [12.245, 14.172, 3.271]]}}, "run_times": ["melt and quench on a learned NEP in LAMMPS, and an anneal on PET-MAD-S 1.6, 6 runs (100 atoms): 705 to 1,237 s each on 4 vCPUs (AMD EPYC, Intel Xeon).", "r²SCAN+rVV10 relaxation in VASP, 6 runs (100 atoms): 417 to 2,350 s each on 16 vCPUs (AMD EPYC, Intel Xeon).", "r²SCAN response to a field in VASP, 4 runs (100 atoms): 1,750 to 2,297 s each on 16 vCPUs (AMD EPYC, Intel Xeon).", "r²SCAN+rVV10 force constants in VASP, 4 runs (100 atoms): 417 to 1,041 s each on 16 vCPUs (AMD EPYC, Intel Xeon).", "r²SCAN+rVV10 elastic constants in VASP, 6 runs (100 atoms): 791 to 1,282 s each on 16 vCPUs (AMD EPYC, Intel Xeon).", "HSE06 levels in VASP, 4 runs (100 atoms): 172 to 358 s each on 16 vCPUs (AMD EPYC, Intel Xeon).", "r²SCAN optical spectrum in VASP, 4 runs (100 atoms): 404 to 641 s each on 16 vCPUs (AMD EPYC, Intel Xeon)."]}